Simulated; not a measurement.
{"formula": "MoRuSi", "space_group": "Pnma", "property": "optical response and colour of a metal", "method": {"name": "r²SCAN", "program": "dft", "known_error": "In our tests on 21 metals, its reflectance near 633 nm missed the measured one by 4 percentage points in the median, but by 19 to 28 in copper, TiN and AuAl₂, and in an earlier test by 38 in VN."}, "notes": ["The spectrum is that of independent particles, without local fields or spin–orbit coupling. The free electrons' damping isn't calculated, but taken as 0.1 eV. The transitions between bands are smeared by 0.1 eV, and their lifetimes, which would smooth peaks and dips, are left out.", "A reflectance is a flat surface's at normal incidence, and the colour is that of its mirror reflection in daylight. They and ε are means over polarisations. The film is free-standing and has that mean ε, and the sunlight is AM1.5G. The sphere is far smaller than the wavelength, and a value for a range is a mean over photon energy.", "The lowest plasmon is taken as the first energy at which ε₁ rises through zero with an ε₂ under 2, or under 5 if that zero is sharp. The strongest peak of energy loss can lie far higher. Over 8 eV ε₁ often grazes zero, so the plasmon can be many eV wide, and another zero could have counted. Its energy hasn't been tested against measurement."], "values": {"unscreened_plasma_energy_of_free_electrons_eV": 2.36, "least_unscreened_plasma_energy_over_polarisations_eV": 2.19, "polarisation_of_plasmon_and_onset": "along a", "lowest_plasmon_eV": 23.66, "interband_onset_eV": null, "reflectance_percent": {"450 nm": 57, "550 nm": 61, "633 nm": 61, "650 nm": 60}, "permittivity_at_633_nm": {"ε1": 6.1, "ε2": 37}, "interband_ε2": {"0.5 eV": 82, "0.75 eV": 57, "1 eV": 48, "1.25 eV": 35, "1.5 eV": 35, "2 eV": 38, "3 eV": 19, "5 eV": 10}, "colour_CIELAB": {"L*": 82, "a*": 0, "b*": 4, "C*": 4}, "sunlight_absorbed_by_an_opaque_piece_percent": 39, "daylight_through_a_10_nm_film_percent": 13, "width_of_hyperbolic_range_eV": 0.0, "absorption_of_a_small_sphere_in_water_um2_per_um3": {"400 to 700 nm": 11, "700 to 1350 nm": 3.5}, "mean_interband_ε2_from_800_to_2500_nm": 48}, "structure": {"cell": {"a": 6.242, "b": 3.758, "c": 7.127}, "sites": [["Mo", "4c", 0.0228, 0.25, 0.1751], ["Ru", "4c", 0.1479, 0.25, 0.561], ["Si", "4c", 0.2682, 0.25, 0.8764]], "relaxed_in": "r²SCAN", "starting_structure": "a calculated one from the Alexandria database"}, "ground_state": {"method": "r²SCAN", "program": "dft", "energy_above_hull_meV_per_atom": 55, "magnetic_order": "none"}, "notes_on_the_results": {"notes": ["The free electrons' plasma energy is 2.36 eV (2.6 along a, 2.3 along b and 2.2 along c). The plasmon is given for light polarised along a, where the crystal conducts best. That polarisation's ε₁ first rises through zero at 0.36 eV, but with an ε₂ of 90 that is too damped to count as a plasmon. The lowest zero that is sharp, or has little loss, is the plasmon at 23.66 eV.", "For light polarised along a, the ε₂ of the transitions between bands is already over 1 at 0.3 eV, the lowest energy that is looked at, so no onset is given. A clear window, in which it stays under 1 just above the plasmon, is looked for only where the plasmon lies under 5 eV.", "At 633 nm, depending on the polarisation, it reflects 59% along a, 57% along b and 66% along c, a contrast of 9 points.", "The absorption of a small sphere of it in water has no strong, clear peak between 0.5 and 5 eV, but rises to 52 μm² per μm³ by 5 eV. The sphere's plasmon needs ε₁ near −3.5 and a small ε₂.", "From 3.93 eV to 4.69 eV, ε₁ is negative for one polarisation and positive for another, and that is the widest of several such stretches. But to count as hyperbolic it has to be larger in size than ε₂ in both, and no such range is 0.05 eV wide. Within that stretch it comes nearest at 4.09 eV, where ε is −2.9 + 11i along a, 3.3 + 10i along b and −3.2 + 9.8i along c."]}, "run_times": {"this_property": ["r²SCAN single point with independent-particle optics (12 atoms, 360 k-points, 180-point k-mesh for the optics, 162 bands, k·p interpolation between the k-points): 93 s on 4 vCPUs (AMD EPYC)."]}}